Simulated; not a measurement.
{"formula": "CaLaCrVO6", "space_group": "Pc", "property": "magnetic ordering temperature, exchange couplings and magnons", "method": {"name": "r²SCAN+U (U = 1 eV on Cr and 1 eV on V) fit to collinear orders' energies, with a classical Monte Carlo", "program": "The DFT code and UppASD 6.0.2", "known_error": "On oxides and fluorides with a U it was mostly too low, and came within a quarter of the measured ordering temperature for 7 of 9 in our first test but only 1 of 11 in a second, where it gave 0.1 to 2 times the measured one, and it was far too high for a ferromagnetic iodide."}, "notes": ["These values belong to the calculated collinear order, which may well not be the real one, and another order would have others.", "The couplings are from the energies of collinear orders, with the relaxed crystal held. 46 runs were made, in cells of up to 40 atoms. The k-meshes have 24 to 36 points.", "The model leaves out anisotropy, which can hold a collinear order against a small gain.", "The Curie–Weiss temperature is much rougher than an ordering temperature, and can have the wrong sign where couplings compete.", "A coupling's neighbours are the number of such pairs that an atom of its first site has, on average.", "With a U the couplings and magnons may still be too strong. Classical spins order too low, which can hide that in the temperature.", "The remaining notes are on the crystal's structure and ground state.", "In our tests on oxides, the gap in r²SCAN with a U missed measured ones by 0.5 eV on average, and was about as often too wide as too narrow.", "r²SCAN+U can choose the wrong magnetic order, or give one to a crystal that really has none."], "caution": "Some of these results are doubtful; see the notes after them.", "values": {"neel_temperature_K": null, "mean_field_temperature_K": null, "curie_weiss_temperature_K": -102, "model_keeps_the_order": false, "magnon_bandwidth_meV": null, "mean_spins_with_what_they_induce_μB": {"Cr": 3.0, "V": 1.0}, "chief_couplings": [{"pair": "Cr–V", "distance_Å": 3.81, "neighbours": 1, "spins": "opposed", "J_meV": -5.5}, {"pair": "Cr–V", "distance_Å": 3.81, "neighbours": 1, "spins": "parallel", "J_meV": 3.6}, {"pair": "Cr–V", "distance_Å": 3.83, "neighbours": 1, "spins": "opposed", "J_meV": -6.7}, {"pair": "Cr–V", "distance_Å": 3.83, "neighbours": 1, "spins": "parallel", "J_meV": 2.9}, {"pair": "Cr–V", "distance_Å": 3.85, "neighbours": 1, "spins": "opposed", "J_meV": -9.4}, {"pair": "Cr–V", "distance_Å": 3.88, "neighbours": 1, "spins": "parallel", "J_meV": -4.9}, {"pair": "Cr–Cr", "distance_Å": 5.4, "neighbours": 2, "spins": "opposed", "J_meV": -2.4}, {"pair": "Cr–Cr", "distance_Å": 5.42, "neighbours": 2, "spins": "opposed", "J_meV": -2.4}, {"pair": "Cr–Cr", "distance_Å": 5.42, "neighbours": 2, "spins": "parallel", "J_meV": -0.9}, {"pair": "Cr–Cr", "distance_Å": 5.44, "neighbours": 4, "spins": "opposed", "J_meV": -1.0}, {"pair": "Cr–Cr", "distance_Å": 5.46, "neighbours": 2, "spins": "parallel", "J_meV": -1.1}, {"pair": "Cr–Cr", "distance_Å": 7.74, "neighbours": 2, "spins": "opposed", "J_meV": 0.7}, {"pair": "V–V", "distance_Å": 5.43, "neighbours": 2, "spins": "parallel", "J_meV": 0.43}, {"pair": "V–V", "distance_Å": 5.43, "neighbours": 2, "spins": "opposed", "J_meV": 0.27}, {"pair": "V–V", "distance_Å": 5.45, "neighbours": 4, "spins": "half opposed", "J_meV": 0.5}]}, "structure": {"cell": {"a": 5.395, "b": 5.42, "c": 9.405, "beta": 124.64}, "sites": [["Ca", "2a", 0, 0.2127, 0], ["La", "2a", 0.4889, 0.2733, 0.4976], ["Cr", "2a", 0.7423, 0.2515, 0.2482], ["V", "2a", 0.2444, 0.2508, 0.7501], ["O", "2a", 0.0008, 0.4578, 0.7841], ["O", "2a", 0.0584, 0.0314, 0.2838], ["O", "2a", 0.4154, 0.4656, 0.2091], ["O", "2a", 0.4851, 0.0351, 0.72], ["O", "2a", 0.5637, 0.2613, 0.9982], ["O", "2a", 0.9312, 0.2325, 0.5005]], "relaxed_in": "r²SCAN+U (U = 1 eV on Cr and 1 eV on V)", "starting_structure": "a calculated one from the Materials Project"}, "ground_state": {"method": "r²SCAN+U", "program": "dft", "energy_above_hull_meV_per_atom": 11, "magnetic_order": "antiferromagnetic"}, "notes_on_the_results": {"notes": ["They are fitted to E = −Σ J e·e over pairs of unit vectors, so a positive J favours parallel spins. There are 26 couplings, out to 7.7 Å, which take in those of longer bonds. Of the couplings, 9 are too small to tell from none, and taken as none. The fit has no separate term for 6 bonds within that reach. The fit misses the energies by 0.25 meV per spin, where those energies span 27 meV per spin.", "All of one atom's couplings add up to: Cr +31.8, V +23.9 meV. In such a sum each counts as positive where it favours this order. In the model, parallel spins lie 27 meV per spin above this order, with the structure held.", "Cooled in UppASD, the model ends in a spiral or canted state, 0.98 meV per spin below this order. That gain is 6.6% of the cooled state's energy. In that state the Cr–V pairs at 3.85 Å that are opposed in this order have a mean cosine of −0.79, and the Cr–V pairs at 3.88 Å that are parallel in this order have a mean cosine of −0.28.", "In a classical Monte Carlo (UppASD) the cooled state orders at 68 K, against 117 K in mean field. Since that state isn't the collinear order that was calculated, neither of its temperatures is given as a value.", "With the same couplings, quantum spins that all had one S would have mean-field and Curie–Weiss temperatures (S + 1)/S times as large as these classical ones. But the model's moments differ in size, and if the real spins do too, no such factor holds."]}, "run_times": {"this_property": ["r²SCAN+U single point, 44 runs (spin-polarised): from 20 s (40 atoms, 3×3×3 k-mesh) to 73 s (40 atoms, 24 k-points) on 16 vCPUs (AMD EPYC), summing to 32 min.", "r²SCAN+U single point, 2 runs (20 atoms, 36 k-points, spin-polarised): 41 to 55 s each on 4 vCPUs (AMD EPYC).", "UppASD, classical Heisenberg Monte Carlo temperature scan with the model's ground state (8 spins and 68 couplings per cell, supercells of some thousands of spins): 28 s on 16 vCPUs (Intel Xeon).", "Together these used 8.8 vCPU-hours."]}}